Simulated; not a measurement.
{"material": "amorphous Y₀.₈Sc₀.₂O₀.₉₁N₀.₃₉ on 4H-SiC", "family": "amorphous insulators on GaN and silicon carbide", "design": {"channel": "4H-SiC", "host": "Y", "guest": "Sc", "share": 0.2, "nitrogen": 0.3}, "what": "one periodic stack of amorphous Y₀.₈Sc₀.₂O₀.₉₁N₀.₃₉ and 4H-SiC(0001), with two interfaces", "formula": "Sc8Y33C120H24N19O45Si120", "method": "Quenched from the melt with the learned potential PET-MAD, and partly relaxed in r²SCAN with the channel's inner planes held. The barriers use this stack's line-up, HSE06 edges for the channel, and dielectric-dependent PBE0 edges for the vibrating glass. The channel is two mirrored halves, whose backs are capped with hydrogen and face each other across a gap.", "check_against_measurements": {"summary": "Barriers for holes were compared with 18 photoemission values from three groups, mostly of simple oxides on GaN. A change of insulator within one group's values was 0.63 eV off, against 1.03 eV for predicting no change, but among the metal oxides alone it was hardly better than predicting no change. Barriers for electrons failed the same check (1.6 eV off, no better than no change), and oxynitrides, the interface's own dipole and the other properties are unchecked.", "properties": {"barrier for holes": {"bar": "missed, with an error in a change of 0.63 eV, where 0.5 was allowed and predicting no change gives 1.03", "least_change_taken_as_resolved": "0.65 eV"}}, "failed": {"barrier for electrons": "an error in a change of 1.63 eV, against a bar of 0.50 and 1.60 for predicting no change"}}, "known_limit": "Against 12 measured cases on GaN and SiC, ten of this method's conduction edges were within about 0.8 eV, as often high as low. MgO's was about 3 eV too low, and that of an oxide of Al and Ti 1.5 eV too high. So a change in the barrier for electrons between insulators was no better than predicting none.", "caveats": ["By our own rule, a cell is partly crystallised if its cations' strongest Bragg peak is over half a perfect crystal's. Glassy ones have 0.15 to 0.4 of it, and some lie between.", "The hybrid's gaps of these glasses can miss those of real films by about 2 eV either way. Silica's is 9.9 eV against a measured 8.9 (Afanas'ev and Stesmans, 2000), and MgO's barriers on GaN are 2.3 eV for holes and 0.1 for electrons, against a measured 1.2 and 2.8 (Supardan and colleagues, 2019)."], "quench_ps": 13.8, "partly_crystallised": false, "strongest_bragg_peak_of_the_cations": 0.294, "barriers_ev": {"electrons": -0.189, "holes": 0.629}, "r2scan_gap_at_one_k_point_ev": 1.316, "largest_force_left_ev_angstrom": 0.134, "structure_from_learned_potential": {"lattice_angstrom": [[9.228, 5.328, 0.0], [-9.228, 5.328, 0.0], [0.0, 0.0, 46.989]], "sites_fractional": [["Si", 0.9869, 0.4952, 0.5844], ["Si", 0.1658, 0.832, 0.585], ["Si", 0.001, 0.0057, 0.5843], ["Si", 0.1683, 0.3437, 0.5874], ["Si", 0.3455, 0.67, 0.5845], ["Si", 0.327, 0.1723, 0.5838], ["Si", 0.5112, 0.5026, 0.5832], ["Si", 0.6714, 0.8343, 0.5824], ["Si", 0.4979, 0.9985, 0.5842], ["Si", 0.657, 0.3235, 0.5826], ["Si", 0.8334, 0.6687, 0.5798], ["Si", 0.8254, 0.161, 0.5834], ["C", 0.1666, 0.6631, 0.5725], ["C", 0.3305, 0.001, 0.5714], ["C", 0.1644, 0.174, 0.5702], ["C", 0.3398, 0.5023, 0.5711], ["C", 0.5027, 0.836, 0.5697], ["C", 0.4976, 0.3319, 0.5691], ["C", 0.6692, 0.6687, 0.5682], ["C", 0.8342, 0.0009, 0.569], ["C", 0.6621, 0.1626, 0.5691], ["C", 0.8255, 0.4962, 0.5696], ["C", 0.0028, 0.8356, 0.5702], ["C", 0.9957, 0.3332, 0.5714], ["Si", 0.167, 0.6657, 0.5308], ["Si", 0.3326, 0.0001, 0.5305], ["Si", 0.1661, 0.1688, 0.5304], ["Si", 0.334, 0.4998, 0.5305], ["Si", 0.5003, 0.834, 0.5298], ["Si", 0.499, 0.3328, 0.5295], ["Si", 0.6668, 0.6669, 0.5288], ["Si", 0.8338, 0.0007, 0.5296], ["Si", 0.6656, 0.1654, 0.5295], ["Si", 0.8319, 0.499, 0.5293], ["Si", 0.0008, 0.8342, 0.5297], ["Si", 0.9998, 0.3331, 0.5307], ["C", 0.1667, 0.5, 0.5163], ["C", 0.3333, 0.8333, 0.5163], ["C", 0.1667, 1.0, 0.5163], ["C", 0.3333, 0.3333, 0.5163], ["C", 0.5, 0.6667, 0.5163], ["C", 0.5, 0.1667, 0.5163], ["C", 0.6667, 0.5, 0.5163], ["C", 0.8333, 0.8333, 0.5163], ["C", 0.6667, 1.0, 0.5163], ["C", 0.8333, 0.3333, 0.5163], ["C", 0.0, 0.6667, 0.5163], ["C", 0.0, 0.1667, 0.5163], ["Si", 0.1667, 0.5, 0.476], ["Si", 0.3333, 0.8333, 0.476], ["Si", 0.1667, 1.0, 0.476], ["Si", 0.3333, 0.3333, 0.476], ["Si", 0.5, 0.6667, 0.476], ["Si", 0.5, 0.1667, 0.476], ["Si", 0.6667, 0.5, 0.476], ["Si", 0.8333, 0.8333, 0.476], ["Si", 0.6667, 1.0, 0.476], ["Si", 0.8333, 0.3333, 0.476], ["Si", 0.0, 0.6667, 0.476], ["Si", 0.0, 0.1667, 0.476], ["C", 0.1667, 0.6667, 0.4626], ["C", 0.3333, 0.0, 0.4626], ["C", 0.1667, 0.1667, 0.4626], ["C", 0.3333, 0.5, 0.4626], ["C", 0.5, 0.8333, 0.4626], ["C", 0.5, 0.3333, 0.4626], ["C", 0.6667, 0.6667, 0.4626], ["C", 0.8333, 0.0, 0.4626], ["C", 0.6667, 0.1667, 0.4626], ["C", 0.8333, 0.5, 0.4626], ["C", 0.0, 0.8333, 0.4626], ["C", 0.0, 0.3333, 0.4626], ["Si", 0.1667, 0.6667, 0.4224], ["Si", 0.3333, 0.0, 0.4224], ["Si", 0.1667, 0.1667, 0.4224], ["Si", 0.3333, 0.5, 0.4224], ["Si", 0.5, 0.8333, 0.4224], ["Si", 0.5, 0.3333, 0.4224], ["Si", 0.6667, 0.6667, 0.4224], ["Si", 0.8333, 0.0, 0.4224], ["Si", 0.6667, 0.1667, 0.4224], ["Si", 0.8333, 0.5, 0.4224], ["Si", 0.0, 0.8333, 0.4224], ["Si", 0.0, 0.3333, 0.4224], ["C", 1.0, 0.5, 0.4092], ["C", 0.1667, 0.8333, 0.4092], ["C", 0.0, 0.0, 0.4092], ["C", 0.1667, 0.3333, 0.4092], ["C", 0.3333, 0.6667, 0.4092], ["C", 0.3333, 0.1667, 0.4092], ["C", 0.5, 0.5, 0.4092], ["C", 0.6667, 0.8333, 0.4092], ["C", 0.5, 1.0, 0.4092], ["C", 0.6667, 0.3333, 0.4092], ["C", 0.8333, 0.6667, 0.4092], ["C", 0.8333, 0.1667, 0.4092], ["Si", 1.0, 0.5, 0.3689], ["Si", 0.1667, 0.8333, 0.3689], ["Si", 0.0, 0.0, 0.3689], ["Si", 0.1667, 0.3333, 0.3689], ["Si", 0.3333, 0.6667, 0.3689], ["Si", 0.3333, 0.1667, 0.3689], ["Si", 0.5, 0.5, 0.3689], ["Si", 0.6667, 0.8333, 0.3689], ["Si", 0.5, 1.0, 0.3689], ["Si", 0.6667, 0.3333, 0.3689], ["Si", 0.8333, 0.6667, 0.3689], ["Si", 0.8333, 0.1667, 0.3689], ["C", 0.1667, 0.6667, 0.3554], ["C", 0.3333, 0.0, 0.3554], ["C", 0.1667, 0.1667, 0.3554], ["C", 0.3333, 0.5, 0.3554], ["C", 0.5, 0.8333, 0.3554], ["C", 0.5, 0.3333, 0.3554], ["C", 0.6667, 0.6667, 0.3554], ["C", 0.8333, 0.0, 0.3554], ["C", 0.6667, 0.1667, 0.3554], ["C", 0.8333, 0.5, 0.3554], ["C", 0.0, 0.8333, 0.3554], ["C", 0.0, 0.3333, 0.3554], ["H", 0.1667, 0.6667, 0.3327], ["H", 0.3333, 0.0, 0.3327], ["H", 0.1667, 0.1667, 0.3327], ["H", 0.3333, 0.5, 0.3327], ["H", 0.5, 0.8333, 0.3327], ["H", 0.5, 0.3333, 0.3327], ["H", 0.6667, 0.6667, 0.3327], ["H", 0.8333, 0.0, 0.3327], ["H", 0.6667, 0.1667, 0.3327], ["H", 0.8333, 0.5, 0.3327], ["H", 0.0, 0.8333, 0.3327], ["H", 0.0, 0.3333, 0.3327], ["Si", 0.0065, 0.5128, 0.9988], ["Si", 0.175, 0.8419, 0.0003], ["Si", 0.0023, 0.9983, 0.9993], ["Si", 0.1676, 0.3366, 0.0057], ["Si", 0.3386, 0.6754, 0.996], ["Si", 0.3381, 0.1731, 0.9978], ["Si", 0.4951, 0.4929, 0.9978], ["Si", 0.6649, 0.8358, 0.9987], ["Si", 0.5027, 0.0059, 0.0006], ["Si", 0.6722, 0.3341, 0.0005], ["Si", 0.8214, 0.6634, 0.0005], ["Si", 0.8362, 0.1656, 0.002], ["C", 0.1735, 0.6737, 0.0127], ["C", 0.3361, 0.0073, 0.0135], ["C", 0.1679, 0.1679, 0.0128], ["C", 0.3345, 0.5047, 0.0123], ["C", 0.5011, 0.837, 0.0131], ["C", 0.5035, 0.3337, 0.0133], ["C", 0.6589, 0.6658, 0.013], ["C", 0.8361, 0.9986, 0.0135], ["C", 0.6712, 0.1685, 0.0143], ["C", 0.8355, 0.5034, 0.0135], ["C", 0.9994, 0.8311, 0.0125], ["C", 0.001, 0.3394, 0.0132], ["Si", 0.1685, 0.6683, 0.053], ["Si", 0.334, 0.0014, 0.0535], ["Si", 0.1671, 0.1665, 0.0538], ["Si", 0.3343, 0.5019, 0.0534], ["Si", 0.4998, 0.8335, 0.053], ["Si", 0.5007, 0.3334, 0.0532], ["Si", 0.6648, 0.6662, 0.0532], ["Si", 0.8332, 0.9988, 0.0536], ["Si", 0.6669, 0.1666, 0.054], ["Si", 0.8338, 0.501, 0.0535], ["Si", 0.9996, 0.8324, 0.0532], ["Si", 0.0, 0.3349, 0.0541], ["C", 0.1667, 0.5, 0.0669], ["C", 0.3333, 0.8333, 0.0669], ["C", 0.1667, 1.0, 0.0669], ["C", 0.3333, 0.3333, 0.0669], ["C", 0.5, 0.6667, 0.0669], ["C", 0.5, 0.1667, 0.0669], ["C", 0.6667, 0.5, 0.0669], ["C", 0.8333, 0.8333, 0.0669], ["C", 0.6667, 1.0, 0.0669], ["C", 0.8333, 0.3333, 0.0669], ["C", 0.0, 0.6667, 0.0669], ["C", 0.0, 0.1667, 0.0669], ["Si", 0.1667, 0.5, 0.1072], ["Si", 0.3333, 0.8333, 0.1072], ["Si", 0.1667, 1.0, 0.1072], ["Si", 0.3333, 0.3333, 0.1072], ["Si", 0.5, 0.6667, 0.1072], ["Si", 0.5, 0.1667, 0.1072], ["Si", 0.6667, 0.5, 0.1072], ["Si", 0.8333, 0.8333, 0.1072], ["Si", 0.6667, 1.0, 0.1072], ["Si", 0.8333, 0.3333, 0.1072], ["Si", 0.0, 0.6667, 0.1072], ["Si", 0.0, 0.1667, 0.1072], ["C", 0.1667, 0.6667, 0.1206], ["C", 0.3333, 0.0, 0.1206], ["C", 0.1667, 0.1667, 0.1206], ["C", 0.3333, 0.5, 0.1206], ["C", 0.5, 0.8333, 0.1206], ["C", 0.5, 0.3333, 0.1206], ["C", 0.6667, 0.6667, 0.1206], ["C", 0.8333, 0.0, 0.1206], ["C", 0.6667, 0.1667, 0.1206], ["C", 0.8333, 0.5, 0.1206], ["C", 0.0, 0.8333, 0.1206], ["C", 0.0, 0.3333, 0.1206], ["Si", 0.1667, 0.6667, 0.1608], ["Si", 0.3333, 0.0, 0.1608], ["Si", 0.1667, 0.1667, 0.1608], ["Si", 0.3333, 0.5, 0.1608], ["Si", 0.5, 0.8333, 0.1608], ["Si", 0.5, 0.3333, 0.1608], ["Si", 0.6667, 0.6667, 0.1608], ["Si", 0.8333, 0.0, 0.1608], ["Si", 0.6667, 0.1667, 0.1608], ["Si", 0.8333, 0.5, 0.1608], ["Si", 0.0, 0.8333, 0.1608], ["Si", 0.0, 0.3333, 0.1608], ["C", 1.0, 0.5, 0.174], ["C", 0.1667, 0.8333, 0.174], ["C", 0.0, 0.0, 0.174], ["C", 0.1667, 0.3333, 0.174], ["C", 0.3333, 0.6667, 0.174], ["C", 0.3333, 0.1667, 0.174], ["C", 0.5, 0.5, 0.174], ["C", 0.6667, 0.8333, 0.174], ["C", 0.5, 1.0, 0.174], ["C", 0.6667, 0.3333, 0.174], ["C", 0.8333, 0.6667, 0.174], ["C", 0.8333, 0.1667, 0.174], ["Si", 1.0, 0.5, 0.2143], ["Si", 0.1667, 0.8333, 0.2143], ["Si", 0.0, 0.0, 0.2143], ["Si", 0.1667, 0.3333, 0.2143], ["Si", 0.3333, 0.6667, 0.2143], ["Si", 0.3333, 0.1667, 0.2143], ["Si", 0.5, 0.5, 0.2143], ["Si", 0.6667, 0.8333, 0.2143], ["Si", 0.5, 1.0, 0.2143], ["Si", 0.6667, 0.3333, 0.2143], ["Si", 0.8333, 0.6667, 0.2143], ["Si", 0.8333, 0.1667, 0.2143], ["C", 0.1667, 0.6667, 0.2278], ["C", 0.3333, 0.0, 0.2278], ["C", 0.1667, 0.1667, 0.2278], ["C", 0.3333, 0.5, 0.2278], ["C", 0.5, 0.8333, 0.2278], ["C", 0.5, 0.3333, 0.2278], ["C", 0.6667, 0.6667, 0.2278], ["C", 0.8333, 0.0, 0.2278], ["C", 0.6667, 0.1667, 0.2278], ["C", 0.8333, 0.5, 0.2278], ["C", 0.0, 0.8333, 0.2278], ["C", 0.0, 0.3333, 0.2278], ["H", 0.1667, 0.6667, 0.2505], ["H", 0.3333, 0.0, 0.2505], ["H", 0.1667, 0.1667, 0.2505], ["H", 0.3333, 0.5, 0.2505], ["H", 0.5, 0.8333, 0.2505], ["H", 0.5, 0.3333, 0.2505], ["H", 0.6667, 0.6667, 0.2505], ["H", 0.8333, 0.0, 0.2505], ["H", 0.6667, 0.1667, 0.2505], ["H", 0.8333, 0.5, 0.2505], ["H", 0.0, 0.8333, 0.2505], ["H", 0.0, 0.3333, 0.2505], ["O", 0.0097, 0.9959, 0.9644], ["Y", 0.653, 0.1765, 0.8853], ["Y", 0.3414, 0.1907, 0.8721], ["O", 0.2564, 0.3967, 0.6907], ["N", 0.7824, 0.0731, 0.9076], ["O", 0.4353, 0.4183, 0.9063], ["Y", 0.0233, 0.8686, 0.8306], ["O", 0.4592, 0.0087, 0.7967], ["Y", 0.5903, 0.6444, 0.9346], ["O", 0.5071, 0.6869, 0.6771], ["O", 0.5224, 0.3568, 0.6695], ["N", 0.3342, 0.1805, 0.9616], ["N", 0.719, 0.1726, 0.7376], ["Y", 0.1643, 0.6209, 0.6392], ["O", 0.1453, 0.7321, 0.8141], ["O", 0.4132, 0.2079, 0.7373], ["O", 0.4956, 0.995, 0.6193], ["Y", 0.0466, 0.8928, 0.6509], ["N", 0.165, 0.9137, 0.7501], ["O", 0.8881, 0.6207, 0.8514], ["N", 0.3537, 0.6892, 0.9598], ["O", 0.0977, 0.06, 0.7978], ["O", 0.6865, 0.3279, 0.9659], ["Y", 0.0106, 0.1888, 0.8194], ["Sc", 0.8502, 0.0056, 0.9433], ["N", 0.7559, 0.894, 0.7374], ["O", 0.7412, 0.5712, 0.7258], ["N", 0.1128, 0.3794, 0.9197], ["O", 0.5793, 0.295, 0.8505], ["N", 0.2428, 0.9917, 0.8478], ["Y", 0.0154, 0.201, 0.8859], ["O", 0.3258, 0.1891, 0.6181], ["Y", 0.6227, 0.2794, 0.7104], ["Sc", 0.9889, 0.7001, 0.9503], ["Y", 0.6833, 0.5133, 0.8285], ["O", 0.503, 0.0184, 0.9664], ["O", 0.5836, 0.9931, 0.8542], ["Y", 0.3422, 0.8655, 0.8406], ["N", 0.172, 0.3722, 0.6237], ["Sc", 0.2505, 0.0266, 0.9335], ["Y", 0.9512, 0.5967, 0.7033], ["O", 0.8659, 0.6989, 0.671], ["O", 0.8021, 0.116, 0.7954], ["O", 0.1693, 0.1362, 0.91], ["Y", 0.6609, 0.1771, 0.8187], ["Y", 0.0332, 0.516, 0.8366], ["Y", 0.8561, 0.1006, 0.7134], ["Y", 0.1839, 0.726, 0.7681], ["O", 0.5784, 0.6366, 0.8489], ["Y", 0.9614, 0.9343, 0.761], ["O", 0.7472, 0.4001, 0.9095], ["O", 0.642, 0.3031, 0.6171], ["O", 0.6744, 0.8225, 0.6162], ["Sc", 0.8461, 0.6062, 0.8926], ["O", 0.8556, 0.7356, 0.7929], ["N", 0.4729, 0.463, 0.9624], ["N", 0.983, 0.5514, 0.7488], ["N", 0.8173, 0.9776, 0.674], ["Y", 0.3833, 0.451, 0.6487], ["N", 0.7536, 0.4008, 0.7957], ["O", 0.3677, 0.6824, 0.6196], ["O", 0.2239, 0.0443, 0.6796], ["O", 0.8118, 0.4034, 0.6807], ["O", 0.7744, 0.739, 0.9033], ["Y", 0.3718, 0.5309, 0.8709], ["O", 0.1791, 0.8549, 0.9648], ["Y", 0.8957, 0.331, 0.7683], ["O", 0.851, 0.1648, 0.9673], ["O", 0.9173, 0.9944, 0.8523], ["Y", 0.698, 0.8692, 0.8723], ["Sc", 0.2704, 0.3274, 0.9367], ["O", 0.8936, 0.2812, 0.8538], ["Y", 0.3154, 0.0887, 0.778], ["N", 0.6688, 0.8498, 0.9619], ["Sc", 0.5357, 0.3076, 0.9374], ["Y", 0.8774, 0.3336, 0.9385], ["Y", 0.2451, 0.2084, 0.7107], ["Y", 0.311, 0.9247, 0.7092], ["O", 0.2324, 0.6293, 0.8641], ["N", 0.0137, 0.5326, 0.9626], ["O", 0.9561, 0.5009, 0.619], ["Y", 0.7396, 0.4883, 0.6446], ["O", 0.2096, 0.305, 0.8552], ["O", 0.5502, 0.5121, 0.6172], ["O", 0.0697, 0.4027, 0.8019], ["O", 0.8024, 0.1423, 0.6177], ["Y", 0.6026, 0.9563, 0.7598], ["Sc", 0.8141, 0.5707, 0.7656], ["Y", 0.3229, 0.6228, 0.7063], ["O", 0.0559, 0.1487, 0.7362], ["O", 0.0411, 0.6914, 0.9105], ["Y", 0.6047, 0.9021, 0.6482], ["O", 0.5123, 0.0692, 0.6853], ["N", 0.3805, 0.793, 0.7397], ["Y", 0.454, 0.146, 0.6463], ["N", 0.005, 0.0101, 0.6197], ["O", 0.4771, 0.7304, 0.9045], ["O", 0.1587, 0.8191, 0.6203], ["Sc", 0.5122, 0.8801, 0.9411], ["Y", 0.7181, 0.7492, 0.6991], ["Y", 0.975, 0.1662, 0.6427], ["N", 0.4454, 0.123, 0.9096], ["O", 0.8004, 0.6579, 0.9655], ["N", 0.1869, 0.7012, 0.6846], ["Y", 0.2058, 0.6133, 0.9222]]}, "structure_after_r2scan": {"lattice_angstrom": [[9.228, 5.328, 0.0], [-9.228, 5.328, 0.0], [0.0, 0.0, 46.989]], "sites_fractional": [["Si", 0.9857, 0.494, 0.5838], ["Si", 0.1677, 0.8302, 0.5858], ["Si", 0.0022, 0.0048, 0.5844], ["Si", 0.1659, 0.3413, 0.5869], ["Si", 0.3443, 0.6689, 0.5837], ["Si", 0.3285, 0.1731, 0.5838], ["Si", 0.5105, 0.501, 0.5834], ["Si", 0.6733, 0.8373, 0.5827], ["Si", 0.5005, 0.9958, 0.5829], ["Si", 0.6534, 0.3183, 0.5825], ["Si", 0.8327, 0.6674, 0.5751], ["Si", 0.8289, 0.1634, 0.5835], ["C", 0.166, 0.6621, 0.5723], ["C", 0.3314, 0.0008, 0.5719], ["C", 0.165, 0.1725, 0.5702], ["C", 0.3391, 0.5008, 0.5712], ["C", 0.5031, 0.8332, 0.5691], ["C", 0.4974, 0.3315, 0.5689], ["C", 0.6681, 0.6691, 0.5685], ["C", 0.8358, 0.0015, 0.5692], ["C", 0.6641, 0.1617, 0.5688], ["C", 0.8232, 0.4943, 0.5696], ["C", 0.0032, 0.8334, 0.5707], ["C", 0.9965, 0.3342, 0.5709], ["Si", 0.1671, 0.6654, 0.5307], ["Si", 0.3328, 0.0002, 0.5306], ["Si", 0.1662, 0.1689, 0.5304], ["Si", 0.3339, 0.4991, 0.5305], ["Si", 0.5008, 0.8336, 0.5295], ["Si", 0.4986, 0.3324, 0.5294], ["Si", 0.6661, 0.6671, 0.5284], ["Si", 0.834, 0.0011, 0.5298], ["Si", 0.6658, 0.1651, 0.5294], ["Si", 0.8311, 0.4979, 0.5287], ["Si", 0.0013, 0.8343, 0.5293], ["Si", 0.0001, 0.3332, 0.5305], ["C", 0.1667, 0.5, 0.5163], ["C", 0.3333, 0.8333, 0.5163], ["C", 0.1667, 1.0, 0.5163], ["C", 0.3333, 0.3333, 0.5163], ["C", 0.5, 0.6667, 0.5163], ["C", 0.5, 0.1667, 0.5163], ["C", 0.6667, 0.5, 0.5163], ["C", 0.8333, 0.8333, 0.5163], ["C", 0.6667, 1.0, 0.5163], ["C", 0.8333, 0.3333, 0.5163], ["C", 0.0, 0.6667, 0.5163], ["C", 0.0, 0.1667, 0.5163], ["Si", 0.1667, 0.5, 0.476], ["Si", 0.3333, 0.8333, 0.476], ["Si", 0.1667, 1.0, 0.476], ["Si", 0.3333, 0.3333, 0.476], ["Si", 0.5, 0.6667, 0.476], ["Si", 0.5, 0.1667, 0.476], ["Si", 0.6667, 0.5, 0.476], ["Si", 0.8333, 0.8333, 0.476], ["Si", 0.6667, 1.0, 0.476], ["Si", 0.8333, 0.3333, 0.476], ["Si", 0.0, 0.6667, 0.476], ["Si", 0.0, 0.1667, 0.476], ["C", 0.1667, 0.6667, 0.4626], ["C", 0.3333, 0.0, 0.4626], ["C", 0.1667, 0.1667, 0.4626], ["C", 0.3333, 0.5, 0.4626], ["C", 0.5, 0.8333, 0.4626], ["C", 0.5, 0.3333, 0.4626], ["C", 0.6667, 0.6667, 0.4626], ["C", 0.8333, 0.0, 0.4626], ["C", 0.6667, 0.1667, 0.4626], ["C", 0.8333, 0.5, 0.4626], ["C", 0.0, 0.8333, 0.4626], ["C", 0.0, 0.3333, 0.4626], ["Si", 0.1667, 0.6667, 0.4224], ["Si", 0.3333, 0.0, 0.4224], ["Si", 0.1667, 0.1667, 0.4224], ["Si", 0.3333, 0.5, 0.4224], ["Si", 0.5, 0.8333, 0.4224], ["Si", 0.5, 0.3333, 0.4224], ["Si", 0.6667, 0.6667, 0.4224], ["Si", 0.8333, 0.0, 0.4224], ["Si", 0.6667, 0.1667, 0.4224], ["Si", 0.8333, 0.5, 0.4224], ["Si", 0.0, 0.8333, 0.4224], ["Si", 0.0, 0.3333, 0.4224], ["C", 1.0, 0.5, 0.4092], ["C", 0.1667, 0.8333, 0.4092], ["C", 0.0, 0.0, 0.4092], ["C", 0.1667, 0.3333, 0.4092], ["C", 0.3333, 0.6667, 0.4092], ["C", 0.3333, 0.1667, 0.4092], ["C", 0.5, 0.5, 0.4092], ["C", 0.6667, 0.8333, 0.4092], ["C", 0.5, 1.0, 0.4092], ["C", 0.6667, 0.3333, 0.4092], ["C", 0.8333, 0.6667, 0.4092], ["C", 0.8333, 0.1667, 0.4092], ["Si", 1.0, 0.5, 0.3689], ["Si", 0.1667, 0.8333, 0.3689], ["Si", 0.0, 0.0, 0.3689], ["Si", 0.1667, 0.3333, 0.3689], ["Si", 0.3333, 0.6667, 0.3689], ["Si", 0.3333, 0.1667, 0.3689], ["Si", 0.5, 0.5, 0.3689], ["Si", 0.6667, 0.8333, 0.3689], ["Si", 0.5, 1.0, 0.3689], ["Si", 0.6667, 0.3333, 0.3689], ["Si", 0.8333, 0.6667, 0.3689], ["Si", 0.8333, 0.1667, 0.3689], ["C", 0.1667, 0.6667, 0.3554], ["C", 0.3333, 0.0, 0.3554], ["C", 0.1667, 0.1667, 0.3554], ["C", 0.3333, 0.5, 0.3554], ["C", 0.5, 0.8333, 0.3554], ["C", 0.5, 0.3333, 0.3554], ["C", 0.6667, 0.6667, 0.3554], ["C", 0.8333, 0.0, 0.3554], ["C", 0.6667, 0.1667, 0.3554], ["C", 0.8333, 0.5, 0.3554], ["C", 0.0, 0.8333, 0.3554], ["C", 0.0, 0.3333, 0.3554], ["H", 0.1667, 0.6667, 0.3327], ["H", 0.3333, 0.0, 0.3327], ["H", 0.1667, 0.1667, 0.3327], ["H", 0.3333, 0.5, 0.3327], ["H", 0.5, 0.8333, 0.3327], ["H", 0.5, 0.3333, 0.3327], ["H", 0.6667, 0.6667, 0.3327], ["H", 0.8333, 0.0, 0.3327], ["H", 0.6667, 0.1667, 0.3327], ["H", 0.8333, 0.5, 0.3327], ["H", 0.0, 0.8333, 0.3327], ["H", 0.0, 0.3333, 0.3327], ["Si", 0.0038, 0.5056, 0.9999], ["Si", 0.1664, 0.8334, 0.0006], ["Si", 0.0033, 0.9988, 0.9998], ["Si", 0.1681, 0.3357, 0.0072], ["Si", 0.3342, 0.6751, 0.9958], ["Si", 0.3419, 0.1677, 0.9975], ["Si", 0.4884, 0.4892, 0.9984], ["Si", 0.6627, 0.8301, 0.9989], ["Si", 0.5024, 0.0022, 0.0003], ["Si", 0.6726, 0.3343, 0.9996], ["Si", 0.8258, 0.663, 0.0008], ["Si", 0.8328, 0.1632, 0.0016], ["C", 0.1696, 0.6696, 0.0132], ["C", 0.3332, 0.0001, 0.013], ["C", 0.1715, 0.1681, 0.0123], ["C", 0.3319, 0.5053, 0.013], ["C", 0.5001, 0.8342, 0.013], ["C", 0.5031, 0.332, 0.0128], ["C", 0.659, 0.6617, 0.0127], ["C", 0.8346, 0.9971, 0.0132], ["C", 0.6692, 0.1674, 0.0139], ["C", 0.835, 0.5012, 0.0137], ["C", 0.998, 0.8313, 0.0134], ["C", 0.9992, 0.3337, 0.0136], ["Si", 0.168, 0.6678, 0.0532], ["Si", 0.3336, 0.0001, 0.0532], ["Si", 0.168, 0.1666, 0.0538], ["Si", 0.3337, 0.5025, 0.0538], ["Si", 0.4994, 0.833, 0.053], ["Si", 0.501, 0.333, 0.0529], ["Si", 0.6647, 0.6652, 0.053], ["Si", 0.8326, 0.9983, 0.0534], ["Si", 0.6666, 0.1664, 0.0537], ["Si", 0.8334, 0.5005, 0.0535], ["Si", 0.999, 0.8323, 0.0535], ["Si", 0.9995, 0.3338, 0.0544], ["C", 0.1667, 0.5, 0.0669], ["C", 0.3333, 0.8333, 0.0669], ["C", 0.1667, 1.0, 0.0669], ["C", 0.3333, 0.3333, 0.0669], ["C", 0.5, 0.6667, 0.0669], ["C", 0.5, 0.1667, 0.0669], ["C", 0.6667, 0.5, 0.0669], ["C", 0.8333, 0.8333, 0.0669], ["C", 0.6667, 1.0, 0.0669], ["C", 0.8333, 0.3333, 0.0669], ["C", 0.0, 0.6667, 0.0669], ["C", 0.0, 0.1667, 0.0669], ["Si", 0.1667, 0.5, 0.1072], ["Si", 0.3333, 0.8333, 0.1072], ["Si", 0.1667, 1.0, 0.1072], ["Si", 0.3333, 0.3333, 0.1072], ["Si", 0.5, 0.6667, 0.1072], ["Si", 0.5, 0.1667, 0.1072], ["Si", 0.6667, 0.5, 0.1072], ["Si", 0.8333, 0.8333, 0.1072], ["Si", 0.6667, 1.0, 0.1072], ["Si", 0.8333, 0.3333, 0.1072], ["Si", 0.0, 0.6667, 0.1072], ["Si", 0.0, 0.1667, 0.1072], ["C", 0.1667, 0.6667, 0.1206], ["C", 0.3333, 0.0, 0.1206], ["C", 0.1667, 0.1667, 0.1206], ["C", 0.3333, 0.5, 0.1206], ["C", 0.5, 0.8333, 0.1206], ["C", 0.5, 0.3333, 0.1206], ["C", 0.6667, 0.6667, 0.1206], ["C", 0.8333, 0.0, 0.1206], ["C", 0.6667, 0.1667, 0.1206], ["C", 0.8333, 0.5, 0.1206], ["C", 0.0, 0.8333, 0.1206], ["C", 0.0, 0.3333, 0.1206], ["Si", 0.1667, 0.6667, 0.1608], ["Si", 0.3333, 0.0, 0.1608], ["Si", 0.1667, 0.1667, 0.1608], ["Si", 0.3333, 0.5, 0.1608], ["Si", 0.5, 0.8333, 0.1608], ["Si", 0.5, 0.3333, 0.1608], ["Si", 0.6667, 0.6667, 0.1608], ["Si", 0.8333, 0.0, 0.1608], ["Si", 0.6667, 0.1667, 0.1608], ["Si", 0.8333, 0.5, 0.1608], ["Si", 0.0, 0.8333, 0.1608], ["Si", 0.0, 0.3333, 0.1608], ["C", 1.0, 0.5, 0.174], ["C", 0.1667, 0.8333, 0.174], ["C", 0.0, 0.0, 0.174], ["C", 0.1667, 0.3333, 0.174], ["C", 0.3333, 0.6667, 0.174], ["C", 0.3333, 0.1667, 0.174], ["C", 0.5, 0.5, 0.174], ["C", 0.6667, 0.8333, 0.174], ["C", 0.5, 1.0, 0.174], ["C", 0.6667, 0.3333, 0.174], ["C", 0.8333, 0.6667, 0.174], ["C", 0.8333, 0.1667, 0.174], ["Si", 1.0, 0.5, 0.2143], ["Si", 0.1667, 0.8333, 0.2143], ["Si", 0.0, 0.0, 0.2143], ["Si", 0.1667, 0.3333, 0.2143], ["Si", 0.3333, 0.6667, 0.2143], ["Si", 0.3333, 0.1667, 0.2143], ["Si", 0.5, 0.5, 0.2143], ["Si", 0.6667, 0.8333, 0.2143], ["Si", 0.5, 1.0, 0.2143], ["Si", 0.6667, 0.3333, 0.2143], ["Si", 0.8333, 0.6667, 0.2143], ["Si", 0.8333, 0.1667, 0.2143], ["C", 0.1667, 0.6667, 0.2278], ["C", 0.3333, 0.0, 0.2278], ["C", 0.1667, 0.1667, 0.2278], ["C", 0.3333, 0.5, 0.2278], ["C", 0.5, 0.8333, 0.2278], ["C", 0.5, 0.3333, 0.2278], ["C", 0.6667, 0.6667, 0.2278], ["C", 0.8333, 0.0, 0.2278], ["C", 0.6667, 0.1667, 0.2278], ["C", 0.8333, 0.5, 0.2278], ["C", 0.0, 0.8333, 0.2278], ["C", 0.0, 0.3333, 0.2278], ["H", 0.1667, 0.6667, 0.2505], ["H", 0.3333, 0.0, 0.2505], ["H", 0.1667, 0.1667, 0.2505], ["H", 0.3333, 0.5, 0.2505], ["H", 0.5, 0.8333, 0.2505], ["H", 0.5, 0.3333, 0.2505], ["H", 0.6667, 0.6667, 0.2505], ["H", 0.8333, 0.0, 0.2505], ["H", 0.6667, 0.1667, 0.2505], ["H", 0.8333, 0.5, 0.2505], ["H", 0.0, 0.8333, 0.2505], ["H", 0.0, 0.3333, 0.2505], ["O", 0.0157, 0.0037, 0.9652], ["Y", 0.6679, 0.1164, 0.883], ["Y", 0.3428, 0.1246, 0.8722], ["O", 0.2462, 0.3409, 0.6887], ["N", 0.7843, 0.0117, 0.9056], ["O", 0.455, 0.3592, 0.9074], ["Y", 0.0235, 0.8042, 0.8314], ["O", 0.429, 0.9459, 0.7938], ["Y", 0.6126, 0.6248, 0.9377], ["O", 0.5145, 0.6513, 0.6765], ["O", 0.5101, 0.3002, 0.6718], ["N", 0.3497, 0.1637, 0.961], ["N", 0.7544, 0.1262, 0.7341], ["Y", 0.1567, 0.5943, 0.6386], ["O", 0.148, 0.6645, 0.8139], ["O", 0.4293, 0.1211, 0.7311], ["O", 0.4991, 0.9799, 0.6175], ["Y", 0.0316, 0.8784, 0.6526], ["N", 0.1644, 0.8349, 0.7472], ["O", 0.8869, 0.5478, 0.8495], ["N", 0.3438, 0.6957, 0.9594], ["O", 0.0811, 0.9782, 0.7974], ["O", 0.6913, 0.3333, 0.965], ["Y", 0.9867, 0.1114, 0.8193], ["Sc", 0.8465, 0.9958, 0.9462], ["N", 0.7855, 0.8702, 0.7373], ["O", 0.8166, 0.6217, 0.73], ["N", 0.1274, 0.3421, 0.9193], ["O", 0.5762, 0.2337, 0.8487], ["N", 0.234, 0.9151, 0.8521], ["Y", 0.0301, 0.1481, 0.8871], ["O", 0.3331, 0.197, 0.6186], ["Y", 0.6399, 0.1949, 0.7059], ["Sc", 0.9842, 0.6664, 0.9463], ["Y", 0.6837, 0.4564, 0.8265], ["O", 0.5091, 0.0141, 0.9659], ["O", 0.5829, 0.934, 0.8515], ["Y", 0.3384, 0.799, 0.8411], ["N", 0.1674, 0.3657, 0.6235], ["Sc", 0.2633, 0.9929, 0.9358], ["Y", 0.9696, 0.5722, 0.7055], ["O", 0.87, 0.662, 0.6698], ["O", 0.7813, 0.0565, 0.7952], ["O", 0.1831, 0.0858, 0.9096], ["Y", 0.6218, 0.1058, 0.8157], ["Y", 0.044, 0.4535, 0.8386], ["Y", 0.927, 0.0781, 0.7176], ["Y", 0.2016, 0.6705, 0.7683], ["O", 0.5864, 0.5765, 0.8491], ["Y", 0.9548, 0.8433, 0.7591], ["O", 0.7388, 0.3302, 0.9068], ["O", 0.6308, 0.2882, 0.6166], ["O", 0.6806, 0.8308, 0.6167], ["Sc", 0.8305, 0.5325, 0.8899], ["O", 0.8488, 0.6615, 0.7947], ["N", 0.4458, 0.4582, 0.9634], ["N", 0.9904, 0.4958, 0.7494], ["N", 0.893, 0.9609, 0.6778], ["Y", 0.3711, 0.3963, 0.646], ["N", 0.725, 0.3295, 0.7911], ["O", 0.3653, 0.6821, 0.619], ["O", 0.2407, 0.9995, 0.6768], ["O", 0.82, 0.3747, 0.6825], ["O", 0.7804, 0.6759, 0.9031], ["Y", 0.3853, 0.4707, 0.8725], ["O", 0.1543, 0.8314, 0.965], ["Y", 0.8883, 0.2759, 0.7701], ["O", 0.8454, 0.1627, 0.9666], ["O", 0.9167, 0.9303, 0.852], ["Y", 0.7018, 0.8112, 0.8731], ["Sc", 0.2915, 0.2971, 0.9373], ["O", 0.9093, 0.2235, 0.856], ["Y", 0.2929, 0.0288, 0.7714], ["N", 0.6627, 0.8329, 0.9621], ["Sc", 0.5477, 0.2508, 0.9335], ["Y", 0.9068, 0.3332, 0.936], ["Y", 0.2872, 0.1741, 0.7058], ["Y", 0.3211, 0.8742, 0.7089], ["O", 0.2471, 0.5743, 0.8643], ["N", 0.0112, 0.5137, 0.964], ["O", 0.948, 0.4972, 0.6182], ["Y", 0.7391, 0.4492, 0.6481], ["O", 0.2221, 0.2476, 0.8565], ["O", 0.5496, 0.51, 0.6174], ["O", 0.0598, 0.3308, 0.8029], ["O", 0.8176, 0.156, 0.6178], ["Y", 0.6256, 0.914, 0.7566], ["Sc", 0.8205, 0.5156, 0.7655], ["Y", 0.3275, 0.5715, 0.7047], ["O", 0.123, 0.0886, 0.7391], ["O", 0.0169, 0.5881, 0.9093], ["Y", 0.5508, 0.8441, 0.6472], ["O", 0.5196, 0.0028, 0.6783], ["N", 0.3975, 0.7431, 0.7376], ["Y", 0.4316, 0.0999, 0.6445], ["N", 0.0119, 0.0071, 0.6196], ["O", 0.4831, 0.6752, 0.9047], ["O", 0.1625, 0.8155, 0.6209], ["Sc", 0.5089, 0.8694, 0.9401], ["Y", 0.7405, 0.7359, 0.6977], ["Y", 0.9739, 0.1536, 0.6437], ["N", 0.4553, 0.0529, 0.9103], ["O", 0.8136, 0.6568, 0.9656], ["N", 0.1959, 0.6555, 0.6842], ["Y", 0.2297, 0.5813, 0.9191]]}, "definitions": "The barrier for holes is the channel's valence edge less the insulator's, and that for electrons is the insulator's conduction edge less the channel's. By our own rule, the glass's valence edge passes over one filled level for every 20 anions, which in oxides usually puts it 0.2 to 0.7 eV under the highest, and with nitrogen can put it further. Its conduction edge passes over up to as many empty levels that are spread over fewer than ten atoms.", "run_times": ["r²SCAN and HSE06 on the channel's crystal (8 atoms): 8 s on 16 vCPUs (Intel Xeon).", "melt, quench and vibrations of the glass with PET-MAD, 6 runs (104 atoms): 663 to 1,874 s each on 4 vCPUs (AMD EPYC, Intel Xeon).", "r²SCAN relaxation of the glass in the DFT code, 6 runs (104 atoms): 215 to 1,528 s each on 16 vCPUs (Intel Xeon).", "levels of the glass in the DFT code, once with HSE06 and twice with dielectric-dependent PBE0, 6 runs (104 atoms): 352 to 509 s each on 16 vCPUs (Intel Xeon).", "melt and quench of the insulator on the channel with PET-MAD, 10 runs (273 atoms): 1,063 to 1,274 s each on 16 vCPUs (AMD EPYC, Intel Xeon).", "r²SCAN relaxation of the stack in the DFT code, 10 runs (369 atoms): 383 to 581 s each on 16 vCPUs (Intel Xeon)."]}